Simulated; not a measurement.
{"formula": "UMnAl2", "space_group": "Cmcm", "property": "orbital make-up of the electronic states", "method": {"name": "r²SCAN, with Löwdin's projections of the states", "program": "our DFT code", "known_error": "In our tests on 61 crystals, our DFT code and VASP agreed within 0.05 eV on a centre and 1 point on a share nine times in ten, but another choice of orbitals often changes a share by 10 to 60% of itself, and typically moves a centre by 0.1 eV, or by 0.3 for an early metal's d and 0.7 for a metal's p."}, "notes": ["Our DFT code projects the states on free atoms' orbitals, made orthogonal by Löwdin's method, and our own script averages over energy, so counts and shares are approximate.", "A shell's centre is the mean energy of the middle 80% of its filled states, over all its element's atoms, and its marks are the means around their 10% and 90% points. Its count includes its share of the bonds, so a formally empty shell has one too.", "Energies are from the Fermi level, and states are counted down to −12 eV, or −17 for U 6d and Al 3p. A shell may have gaps between its marks, so its centre is a mean and needn't be a level. Weight in a distant band can pull a mark far out, and the centre too.", "In reality the 5f states of U are much changed by spin–orbit coupling and by correlation, which are left out, so their figures are only a rough guide.", "Densities of states are of both spins, and are converged to about 5%, except beside narrow peaks and in dips. Those at the Fermi level are averaged over about 0.1 eV, so beside a steep edge they take in its tail.", "The rest of the states lies in shells that aren't named, such as most elements' outer s, or in no orbital, as between the atoms. Most metals' empty p shells aren't projected on, so their neighbours' counts and shares take in part of that weight.", "The d shell of U is wide enough to take in part of the neighbours' states, so its weight in the filled states and at the Fermi level can be too high.", "The remaining notes are on the crystal's structure and ground state.", "A partly filled 5f shell has several states in r²SCAN, and a calculation can end in one that is up to 0.1 eV per atom above the lowest, with another gap and another ranking of the magnetic orders. In our tests, r²SCAN's volumes for metals with moments on uranium ran from 4% too small to 7% too large.", "DFT can miss strong correlation in the 5f bands of uranium, so the real states at the Fermi level may be quite different.", "r²SCAN can give a metal moments that are too large, or that the real one lacks, and can choose the wrong order."], "caution": "The crystal's structure or ground state is in some doubt; see the notes after the results.", "structure": {"cell": {"a": 4.364, "b": 8.994, "c": 7.011}, "sites": [["U", "4c", 0, 0.0533, 0.25], ["Mn", "4c", 0, 0.8293, 0.25], ["Al", "8f", 0, 0.3488, 0.0505]], "relaxed_in": "r²SCAN", "starting_structure": "a calculated one from the Open Quantum Materials Database"}, "values": {"filled_shells": {"U 6d": {"electrons_per_atom": 3.1, "centre_eV": -3.14, "lower_mark_eV": -6.3, "upper_mark_eV": -0.7}, "U 5f": {"electrons_per_atom": 3.1, "centre_eV": -1.22, "lower_mark_eV": -3.0, "upper_mark_eV": -0.1}, "Mn 3d": {"electrons_per_atom": 6.0, "centre_eV": -2.24, "lower_mark_eV": -3.7, "upper_mark_eV": -0.9}, "Al 3p": {"electrons_per_atom": 2.0, "centre_eV": -3.09, "lower_mark_eV": -6.3, "upper_mark_eV": -1.0}}, "states_at_the_fermi_level_per_eV_per_atom": 0.87, "mean_states_per_eV_per_atom_in_ranges_from_the_fermi_level": {"−1.5 to 0 eV": 0.88, "−0.3 to 0 eV": 0.83, "0 to 0.3 eV": 0.75, "0 to 1.5 eV": 1.13}, "shares_at_the_fermi_level_percent": {"U 5f": 65, "U 6d": 14, "Mn 3d": 10, "Al 3p": 8, "the rest": 4}, "states_at_the_fermi_level_per_eV_per_atom_of_its_element": {"U 6d": 0.47, "U 5f": 2.25, "Mn 3d": 0.33, "Al 3p": 0.14}}, "ground_state": {"method": "r²SCAN", "program": "our DFT code", "energy_above_hull_meV_per_atom": 0, "magnetic_order": "ferrimagnetic"}, "notes_on_the_results": {"notes": ["Within 1.5 eV of the Fermi level the density of states, per eV and atom and averaged over about 0.1 eV, is highest (1.76) at +1.25 eV. Within 1.5 eV of the Fermi level it is lowest (0.51) at −0.45 eV.", "The remaining notes are on the crystal's structure and ground state.", "The ground state's moments on uranium are the spins alone, without the orbital moments that spin–orbit coupling brings. The real moments on uranium, and their order, may be quite different, and in many such metals they vanish."]}, "run_times": {"this_property": ["Our DFT code, r²SCAN single point with density of states (8 atoms, 405 k-points, 2,890-point k-mesh for the density of states, spin-polarised): 84 s on 16 vCPUs (Intel Xeon)."]}}